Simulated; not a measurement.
{"subject": "A step of wet etching: the Si–Si bond of SiH₂(SiH₃)–SiH₃, attacked in water by H₂O₂, as an oxidant, with no further water molecules", "context": "The cluster is a free molecule that stands for one site of silicon, with no lattice to hold it. The etchant is met in peroxide baths. Clusters and etchants are crossed systematically, so this needn't be a workable etch, and one step's rate isn't a film's etch rate.", "cluster_smiles": "[SiH3][SiH2:1][SiH3:2]", "etchant_smiles": "[OH:3][OH:4]", "numbered_atoms": "1 is the centre, 2 leaves it, and 3 or an atom like it attacks, and parts from 4. Protons on N, O, S and halogens are free to move, so the names are of the starting forms.", "total_charge": 0, "method": {"search": "A learned potential (OrbMol-v2), with a correction for the solvent that we fitted to DFT, searched at random for the complexes, intermediates and saddles, with protons passing directly or by way of the other molecules. It kept only paths on which the named etchant breaks the named bond, though a water may bind the centre too, and which leave the cluster's other bonds whole. So an attack by another of the molecules, on another bond or on a capping group may be faster. Most of that search ran on a quicker network that we taught to copy the potential, which then refined the lowest. A further search sought only a 1,2-shift, in which the oxidant's O binds one end of the bond, and the other end moves on to it as the oxidant splits. All structures are closed shells, so no path by way of radicals, or of the solid's own electrons and holes, was searched.", "structures_and_vibrations": "B3LYP-D4 in PySCF, in a C-PCM continuum of water with SMD's radii (but at least 2 Å for metals), then converged the lowest candidates, followed each saddle downhill to both its ends by relaxations in short steps, and gave the vibrations, by differences of its forces. Its basis is def2-SVP on H to F, and def2-TZVP on heavier atoms without the main groups' f functions, with diffuse functions on N, chalcogens and halogens. Every structure, vibration and energy here is from DFT or beyond. ", "energies": "Final energies are single points by PySCF, in the def2-TZVPD basis with density fitting, in SMD's continuum of water at 25 °C, with SMD18's radii for Br and I and at least 2 Å for each metal. Elements past Kr have def2's scalar-relativistic core potentials, and there is no other relativity, no spin–orbit coupling and no counterpoise correction. The second continuum is C-PCM, with 1.2 times the van der Waals radii (1.32 Å for H, and at least 2.4 Å for metals) and no surface tensions. The values in a vacuum are on the same structures. There most ions with two or more negative charges don't bind their last electrons, which only the basis holds in. CCSD(T) is a composite estimate of its basis limit in a vacuum, with ωB97M-V's solvation energy added: Hartree–Fock in quadruple zeta, MP2's correlation extrapolated from triple and quadruple zeta (both by PySCF), and Psi4's DLPNO-CCSD(T) less its local MP2 in triple zeta, with its normal cut-offs, but for a tight one on pairs and looser ones on triples. The bases are jun-cc-pV(n+d)Z for H, B to F and Al to Cl, cc-pwCVnZ for the d block, and aug-cc-pwCVnZ less its highest diffuse shell for the heavier p block, with core potentials from Cu on. The d block's outer cores and the heavier p block's d shells are correlated, and other cores are frozen. On 14 small reactions of ours, the local approximation was 0.014 eV (0.6% of their mean size) from canonical CCSD(T) on average, and at most 0.04 eV (3%), and bound every complex a little too weakly.", "charges_and_bond_orders": "Charges, Wiberg's bond orders (both in intrinsic atomic orbitals) and frontier levels are ωB97M-V's in SMD. Atoms are numbered by their lines in that point's own structure, and angles are in degrees.", "free_energies": "A free energy adds to each method's energy the zero-point and thermal terms of a rigid rotor and harmonic oscillator, with Grimme's free-rotor entropy for soft modes, at 1 mol/L. Each state is the lowest arrangement that was found for it, with no symmetry number or entropy of conformers, so values are for one bond. Changes of conformer and of hydrogen bonds, the moves of protons away from an intermediate's centre or within the reactants' and products' complexes, and a metal's uptake of water are all taken to be fast.", "barriers_and_rates": "The barrier is the largest rise in free energy along the path, from the separate reactants, their complex, or any intermediate that is reached before that rise's top. B3LYP-D4, with estimated thermal terms, judges which minima off the path are so reached. But where such a minimum seemed deep enough to raise the barrier, and its way in lay within about 30 kJ/mol of that top, ωB97M-V at 25 °C settles it for all methods. Every method's barrier is along the path that is lowest by ωB97M-V, which needn't be its own lowest. Rates are Eyring's, with no tunnelling or recrossing. The continuum is that of pure water at 25 °C at every temperature, which is a rough stand-in for a hot or concentrated bath, and its own entropy is counted in the energy. Bringing molecules together costs a gas's entropy here, so a barrier from the separate reactants probably grows too fast with temperature, by roughly 15 kJ/mol in 100 K, and these rates give no reliable activation energy."}, "known_errors": "These calculations missed their check against measurements, in every method. On 31 measured rates of molecules in water, ωB97M-V's barriers are 13 kJ/mol (17%) off on average, which is over a hundredfold in rate. It orders 49 of 53 clearly different pairs of molecules' rates rightly, but its differences are about as far off as the measured ones are large. Against 19 etch rates of Si, Ge and their compounds, each taken as one site's barrier, it's 27 kJ/mol (30%) off, and orders only 16 of 21 clear pairs rightly, so it doesn't predict selectivities. Its 22 activation energies are 30 kJ/mol (51%) too low on average. No molecule tested an oxidation, fluoride's attack on Si, or any bond of Si or Ge but Si–O, and nothing tested HfO₂, ZrO₂, a low-k film or any III–V compound but AlN. For Si–Si and Si–H bonds, ωB97M-V's barriers are 4 kJ/mol (5%) off on average against five etch rates of silicon, in baths with no oxidant. In our oxidations by peroxides, ωB97M-V is on average 14 kJ/mol (about 12% of the barrier) above CCSD(T) at 100 highest saddles whose O–O is over 1.7 Å, by up to 49, but on average level with it at 292 shorter ones. So a barrier with a long O–O is probably too high, and its choice between two mechanisms with unlike O–O lengths is unreliable. The products' complex is the lowest oxidised form that was found, which may lie further steps beyond the last saddle. In our own tests, three new searches in place of the one, with an earlier and less thorough way of following them up, moved 102 barriers by 4 kJ/mol (6%) on average, 13 of them by over 10, and by at most 26. Converging and vibrating the structures again in a triple-zeta basis on every atom moved 21 smaller cases' barriers by 1.2 kJ/mol (1.4%) on average, and by at most 4. The forces leave out the grid's response. Adding it, on a finer grid, moved 34 structures' free energies by 0.3 kJ/mol on average (0.4% of a typical barrier), and by at most 3.", "separate_reactants": {"about": "The zero of every level is the cluster alone at 1 mol/L, and the etchant together with its waters at 1 mol/L, each in the continuum.", "cluster": {"centre": "Si2", "centre's_charge": 0.2, "centre's_neighbours": [{"atoms": "Si2–Si3", "group": "SiH₃, which leaves", "length_ang": 2.348, "bond_order": 1.01, "charge": 0.4}, {"atoms": "Si2–Si1", "group": "SiH₃", "length_ang": 2.347, "bond_order": 1.01, "charge": 0.4, "angle_from_the_leaving_atom": 111}, {"atoms": "Si2–H7", "group": "H", "length_ang": 1.489, "bond_order": 0.96, "charge": -0.11, "angle_from_the_leaving_atom": 110}, {"atoms": "Si2–H8", "group": "H", "length_ang": 1.489, "bond_order": 0.96, "charge": -0.11, "angle_from_the_leaving_atom": 110}], "highest_filled_eV": -9.796, "lowest_empty_eV": 1.121}, "etchant_with_its_waters": {"molecules": "H₂O₂", "highest_filled_eV": -11.166}}, "mechanism": "oxidation in one step", "lowest_path_found": [{"point": "the reactants' complex", "molecules": "Si₃H₈ + H₂O₂", "free_energy_at_25_C_kJ_per_mol": {"ωB97M-V": 25.9, "PBE0-D3(BJ)": 24.6, "r²SCAN-D4": 26.0, "LC-ωPBE-D3(BJ)": 26.2, "CCSD(T)": 26.6, "ωB97M-V in C-PCM": 30.9}, "energy_without_thermal_terms_by_ωB97M-V_kJ_per_mol": -11.3, "centre": "Si2", "centre's_charge": 0.2, "centre's_neighbours": [{"atoms": "Si2–Si3", "group": "SiH₃, which leaves", "length_ang": 2.346, "bond_order": 1.01, "charge": 0.41}, {"atoms": "Si2–Si1", "group": "SiH₃", "length_ang": 2.348, "bond_order": 1.01, "charge": 0.4, "angle_from_the_leaving_atom": 111}, {"atoms": "Si2–H9", "group": "H", "length_ang": 1.488, "bond_order": 0.96, "charge": -0.11, "angle_from_the_leaving_atom": 110}, {"atoms": "Si2–H10", "group": "H", "length_ang": 1.489, "bond_order": 0.96, "charge": -0.11, "angle_from_the_leaving_atom": 109}]}, {"point": "saddle 1", "what": "Between the two ends of its descents, Si2–O4 forms, Si3–O4 forms, Si2–Si3 breaks and O4–O5 breaks.", "unstable_mode_per_cm": "119i", "that_mode_mostly_changes": ["Si3–O4"], "free_energy_at_25_C_kJ_per_mol": {"ωB97M-V": 158.2, "PBE0-D3(BJ)": 163.5, "r²SCAN-D4": 155.0, "LC-ωPBE-D3(BJ)": 172.1, "CCSD(T)": 168.1, "ωB97M-V in C-PCM": 169.2}, "energy_without_thermal_terms_by_ωB97M-V_kJ_per_mol": 113.8, "centre": "Si2", "centre's_charge": 0.18, "centre's_neighbours": [{"atoms": "Si2–Si3", "group": "SiH₃(O), which leaves", "length_ang": 2.361, "bond_order": 0.95, "charge": 0.49}, {"atoms": "Si2–Si1", "group": "SiH₃", "length_ang": 2.347, "bond_order": 1.01, "charge": 0.39, "angle_from_the_leaving_atom": 107}, {"atoms": "Si2–O4", "group": "O(O)(Si)", "length_ang": 2.859, "bond_order": 0.05, "charge": -0.55, "hydrogen_bonds_accepted": 0, "angle_from_the_leaving_atom": 48}, {"atoms": "Si2–H9", "group": "H", "length_ang": 1.492, "bond_order": 0.95, "charge": -0.13, "angle_from_the_leaving_atom": 108}, {"atoms": "Si2–H10", "group": "H", "length_ang": 1.489, "bond_order": 0.95, "charge": -0.12, "angle_from_the_leaving_atom": 118}], "other_changing_bonds": [{"atoms": "Si3–O4", "length_ang": 2.181, "bond_order": 0.21}, {"atoms": "O4–O5", "length_ang": 1.498, "bond_order": 0.9}], "other_imaginary_modes_counted_as_real_per_cm": ["58i"]}, {"point": "the products' complex", "molecules": "Si₃H₈O + H₂O", "free_energy_at_25_C_kJ_per_mol": {"ωB97M-V": -476.3, "PBE0-D3(BJ)": -451.1, "r²SCAN-D4": -463.8, "LC-ωPBE-D3(BJ)": -464.5, "CCSD(T)": -484.9, "ωB97M-V in C-PCM": -477.6}, "energy_without_thermal_terms_by_ωB97M-V_kJ_per_mol": -514.6, "centre": "Si2", "centre's_charge": 0.84, "centre's_neighbours": [{"atoms": "Si2–Si3", "group": "SiH₃(O), which leaves", "length_ang": 3.117, "bond_order": 0, "charge": 1.03}, {"atoms": "Si2–Si1", "group": "SiH₃", "length_ang": 2.349, "bond_order": 0.97, "charge": 0.36}, {"atoms": "Si2–O5", "group": "O(Si)", "length_ang": 1.668, "bond_order": 0.7, "charge": -1.0, "hydrogen_bonds_accepted": 1}, {"atoms": "Si2–H9", "group": "H", "length_ang": 1.483, "bond_order": 0.93, "charge": -0.15}, {"atoms": "Si2–H10", "group": "H", "length_ang": 1.487, "bond_order": 0.92, "charge": -0.16}]}], "barrier": {"at_25_C_kJ_per_mol": {"ωB97M-V": 158.2, "PBE0-D3(BJ)": 163.5, "r²SCAN-D4": 155.0, "LC-ωPBE-D3(BJ)": 172.1, "CCSD(T)": 168.1, "ωB97M-V in C-PCM": 169.2}, "range_over_the_methods_kJ_per_mol": 17.1, "that_range_as_percent_of_ωB97M-V's_barrier": 11, "by_ωB97M-V_it_runs": "from the separate reactants to saddle 1", "its_parts_by_ωB97M-V_kJ_per_mol": {"energy_in_a_vacuum": 173.8, "the_continuum": -60.0, "zero_point_energy": 5.9, "thermal_enthalpy": -0.1, "minus_T_times_entropy": 38.6}, "the_same_rise_by_the_structures'_B3LYP-D4_kJ_per_mol": 166.8}, "rates": [{"celsius": 25, "barrier_by_ωB97M-V_kJ_per_mol": 158.2, "log10_of_the_rate_per_second_with_1_mol_per_L_of_etchant": {"ωB97M-V": -14.9, "PBE0-D3(BJ)": -15.8, "r²SCAN-D4": -14.4, "LC-ωPBE-D3(BJ)": -17.4, "CCSD(T)": -16.7, "ωB97M-V in C-PCM": -16.8}, "log10_of_the_dilute_rate_constant_from_the_separate_reactants_by_ωB97M-V_L_per_mol_s": -14.9}, {"celsius": 80, "barrier_by_ωB97M-V_kJ_per_mol": 165.7, "log10_of_the_rate_per_second_with_1_mol_per_L_of_etchant": {"ωB97M-V": -11.6, "PBE0-D3(BJ)": -12.4, "r²SCAN-D4": -11.2, "LC-ωPBE-D3(BJ)": -13.7, "CCSD(T)": -13.1, "ωB97M-V in C-PCM": -13.3}}], "rival_saddles": [{"between_the_same_states_as": "saddle 1", "point": "saddle 2", "what": "Between the two ends of its descents, Si2–O4 forms, Si3–O4 forms, Si2–Si3 breaks, O4–O5 breaks and H14 moves from O4 to O5.", "unstable_mode_per_cm": "568i", "that_mode_mostly_changes": ["O4–O5", "Si3–O4", "Si2–O4"], "free_energy_at_25_C_kJ_per_mol": {"ωB97M-V": 169.4, "PBE0-D3(BJ)": 143.6, "r²SCAN-D4": 100.3, "LC-ωPBE-D3(BJ)": 200.3, "CCSD(T)": 140.8, "ωB97M-V in C-PCM": 169.0}, "energy_without_thermal_terms_by_ωB97M-V_kJ_per_mol": 130.5, "centre": "Si2", "centre's_charge": 0.26, "centre's_neighbours": [{"atoms": "Si2–Si3", "group": "SiH₃(O), which leaves", "length_ang": 2.507, "bond_order": 0.65, "charge": 0.61}, {"atoms": "Si2–Si1", "group": "SiH₃", "length_ang": 2.347, "bond_order": 1.0, "charge": 0.41, "angle_from_the_leaving_atom": 99}, {"atoms": "Si2–O4", "group": "OH(O)(Si)", "length_ang": 2.549, "bond_order": 0.19, "charge": -0.47, "hydrogen_bonds_accepted": 0, "angle_from_the_leaving_atom": 46}, {"atoms": "Si2–H9", "group": "H", "length_ang": 1.488, "bond_order": 0.94, "charge": -0.12, "angle_from_the_leaving_atom": 101}, {"atoms": "Si2–H10", "group": "H", "length_ang": 1.484, "bond_order": 0.95, "charge": -0.11, "angle_from_the_leaving_atom": 125}], "other_changing_bonds": [{"atoms": "Si3–O4", "length_ang": 1.956, "bond_order": 0.37}, {"atoms": "O4–O5", "length_ang": 1.773, "bond_order": 0.64}]}], "net_reaction": {"about": "That bond's reaction with the neutral reagent, between separate molecules in the continuum with no explicit water, each at 1 mol/L but for water, which is pure. The path's own products may differ from these, as by taking up water. Against eight measured equilibria, ωB97M-V's net reactions are 28 kJ/mol (109%) too favourable for the four in which HF replaces a borate's OH, and 6 (47%) off on average for the rest.", "smiles": "OO + [SiH3][SiH2][SiH3] >> O + [SiH3]O[SiH2][SiH3]", "free_energy_at_25_C_kJ_per_mol": {"ωB97M-V": -490.0, "PBE0-D3(BJ)": -463.2, "r²SCAN-D4": -476.5, "LC-ωPBE-D3(BJ)": -479.0, "CCSD(T)": -498.5, "ωB97M-V in C-PCM": -492.0}, "energy_without_thermal_terms_by_ωB97M-V_kJ_per_mol": -505.6}, "other_saddles_or_held_points": {"about": "These are the structures' own B3LYP-D4 energies, with no thermal terms, above the reactants' complex. None is on the paths above.", "list": [{"between": ["the reactants' complex", "the products' complex"], "is_a_saddle": true, "energy_kJ_per_mol": 134.5, "changing_bonds_ang": ["Si–Si 2.37", "Si–O 2.12", "Si–O 2.83", "O–O 1.51"]}]}, "starts_in_the_search": 21933, "doubts": ["Some of these results are doubtful; see the notes after them."], "series": ["Si–SiH₃, with H or SiH₃ on the centre, in which what changes is the number of SiH₃ groups on the centre", "Si(SiH₃)–SiH₃, with H or OH on the centre, in which what changes is the number of OH groups on the centre", "Si(SiH₃)–SiH₃, with H or F on the centre, in which what changes is the number of F groups on the centre", "MH₂ with two M′H₃ groups, one of which leaves, in which what changes is the elements M and M′", "SiH₂(SiH₃)–SiH₃ with each etchant"], "structures_ang": {"the separate cluster": ["Si 0.111 -1.782 0.814", "Si -0.860 0.305 0.353", "Si 0.521 1.559 -1.073", "H 0.327 -2.533 -0.451", "H 1.427 -1.596 1.481", "H -0.759 -2.597 1.703", "H -2.189 0.105 -0.289", "H -1.071 1.049 1.626", "H -0.070 2.893 -1.359", "H 0.709 0.839 -2.360", "H 1.854 1.757 -0.445"], "the reactants' complex": ["Si 0.677 -1.113 1.649", "Si -1.011 0.433 1.122", "Si -1.849 0.048 -1.036", "O 2.001 1.490 -1.197", "O 2.180 0.364 -2.071", "H 0.204 -2.500 1.401", "H 1.871 -0.862 0.799", "H 1.083 -0.998 3.075", "H -0.467 1.815 1.216", "H -2.124 0.307 2.103", "H -2.837 1.085 -1.431", "H -2.506 -1.284 -1.096", "H -0.742 0.059 -2.031", "H 2.249 1.125 -0.327", "H 1.269 0.030 -2.177"], "saddle 1": ["Si -0.851 0.730 2.429", "Si -1.399 -0.294 0.389", "Si 0.578 -1.270 -0.457", "O 0.386 0.519 -1.690", "O 1.605 0.757 -2.527", "H -2.051 1.222 3.161", "H 0.049 1.892 2.194", "H -0.137 -0.228 3.315", "H -2.377 -1.386 0.666", "H -2.095 0.708 -0.463", "H 1.884 -0.674 -0.070", "H 0.583 -2.005 -1.750", "H 0.566 -2.463 0.500", "H 1.291 0.865 -3.451", "H 1.967 1.626 -2.248"], "the products' complex": ["Si 1.542 2.070 -0.246", "Si 1.244 -0.260 -0.185", "Si -1.701 -0.669 -1.120", "O -1.132 -1.219 2.610", "O -0.383 -0.623 -0.113", "H 2.993 2.390 -0.302", "H 0.955 2.697 0.967", "H 0.877 2.640 -1.447", "H 1.866 -0.854 1.022", "H 1.823 -0.902 -1.395", "H -2.809 -1.290 -0.364", "H -2.065 0.710 -1.526", "H -1.375 -1.472 -2.323", "H -0.876 -1.052 1.683", "H -0.960 -2.164 2.740"], "saddle 2": ["Si 2.370 0.211 0.442", "Si 0.238 1.142 0.748", "Si -0.860 0.243 -1.318", "O -1.417 -0.740 0.279", "O -2.409 -2.207 0.373", "H 2.799 0.392 -0.967", "H 2.305 -1.239 0.754", "H 3.358 0.862 1.343", "H 0.191 2.604 0.477", "H -0.252 0.907 2.129", "H -0.078 1.336 -2.013", "H -2.253 0.513 -1.745", "H -0.273 -1.001 -1.863", "H -2.066 -0.229 0.807", "H -1.654 -2.795 0.555"]}, "notes_on_the_results": {"doubts": ["For saddle 2: Its closed shell is unstable: letting the spins polarise lowers PBE0's energy by 0.02 eV in a small basis, but the energies are the closed shell's.", "By PBE0-D3(BJ), r²SCAN-D4 and CCSD(T), saddle 2 is lower than saddle 1, so their own lowest path would cross that one."]}, "run_times": ["search by a learned potential (OrbMol-v2) plus a model of solvation, 3 runs (11 to 15 atoms): 46 to 923 s each on 16 vCPUs (AMD EPYC, Intel Xeon).", "convergence of saddles, with the descents to their ends, by B3LYP-D4 in C-PCM water, in PySCF, 4 runs (15 atoms): 444 to 741 s each on 4 vCPUs (AMD EPYC).", "relaxation of the lowest candidates by B3LYP-D4 in C-PCM water, in PySCF, 6 runs (3 to 15 atoms): 17 to 308 s each on 4 vCPUs (AMD EPYC).", "search by a learned potential (OrbMol-v2) plus a model of solvation, 2 runs (15 atoms): 176 to 265 s each on 32 vCPUs (AMD EPYC).", "vibrations by B3LYP-D4 in C-PCM water, in PySCF, 5 runs (15 atoms): 114 to 149 s each on 16 vCPUs (AMD EPYC, Intel Xeon).", "def2-TZVPD single points in PySCF, in four functionals in SMD water, and in ωB97M-V also in C-PCM and a vacuum, 9 runs (3 to 15 atoms): 18 to 252 s each on 4 vCPUs (AMD EPYC, Intel Xeon).", "vibrations by B3LYP-D4 in C-PCM water, in PySCF, 4 runs (3 to 12 atoms): 7 to 183 s each on 4 vCPUs (AMD EPYC).", "search by a learned potential (OrbMol-v2) plus a model of solvation, 2 runs (3 to 4 atoms): 10 to 60 s each on 4 vCPUs (AMD EPYC)."]}